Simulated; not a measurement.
{"formula": "Ba2Pd6BiTe", "space_group": "C2/m", "property": "electric field gradients and quadrupole couplings", "method": {"name": "r²SCAN+rVV10", "program": "our DFT code", "known_error": "In our tests on 74 crystals, 83 quadrupole couplings of various elements lay typically 10% from the measured ones, and within 25% four times in five, though small ones can be far off."}, "notes": ["The gradients are for atoms at rest. Vzz is the tensor's principal value of largest size. A coupling is the size of eQVzz/h, for the isotope's tabulated quadrupole moment Q (Stone, IAEA, INDC(NDS)-0833, 2021, and for Bi arXiv:2503.19488). A site's number counts its element's sites in the structure's order. The gradients are calculated with harder PAW data than usual, which can change the gradients at elements other than Bi by about a tenth.", "Spin–orbit coupling is left out, which can move the gradients at and beside Bi and Te. In our tests it moved some heavy elements' by next to nothing, and Bi's in Bi₂Se₃ by over half."], "caution": "Some of these results are doubtful; see the notes after them.", "values": {"sites": {"Ba": {"Vzz_1e21_V_per_m2": 3.65, "asymmetry": 0.66, "isotope": "137Ba", "quadrupole_coupling_size_MHz": 20.8, "highest_NQR_line_MHz": 11.1}, "Pd1": {"Vzz_1e21_V_per_m2": -6.91, "asymmetry": 0.42, "isotope": "105Pd", "quadrupole_coupling_size_MHz": 110, "highest_NQR_line_MHz": 32.0}, "Pd2": {"Vzz_1e21_V_per_m2": -4.93, "asymmetry": 0.43, "isotope": "105Pd", "quadrupole_coupling_size_MHz": 78.7, "highest_NQR_line_MHz": 22.8}, "Bi": {"Vzz_1e21_V_per_m2": 16.4, "asymmetry": 0.14, "Vzz_axis": "at 84° to its shortest bond (to Pd)", "isotope": "209Bi", "quadrupole_coupling_size_MHz": 167, "highest_NQR_line_MHz": 27.8}, "Te": {"Vzz_1e21_V_per_m2": 17.1, "asymmetry": 0.58}}}, "structure": {"cell": {"a": 12.963, "b": 5.659, "c": 8.923, "beta": 132.68}, "sites": [["Ba", "4i", 0.2467, 0, 0.7836], ["Pd", "4i", 0.2507, 0, 0.4056], ["Pd", "8j", 0.0158, 0.2515, 0.2678], ["Bi", "2a", 0, 0, 0], ["Te", "2d", 0, 0.5, 0.5]], "relaxed_in": "r²SCAN+rVV10", "starting_structure": "a calculated one from the Alexandria database"}, "ground_state": {"method": "r²SCAN+rVV10", "program": "our DFT code", "energy_above_hull_meV_per_atom": 138, "magnetic_order": "none"}, "notes_on_the_results": {"notes": ["By Löwdin's projections, Bi's p orbital along the axis of Vzz holds 1.16 electrons, and the two across it 1.18 each on average. These counts move charge from anions to cations, so they compare only between sites with like neighbours, and to about 0.03 electron. In our tests an imbalance of under 0.2 electron followed the gradient poorly.", "The gradient at Pd1 and Pd2 is what is left of large parts that cancel. In our repeats of gradients over 0.3 × 10²¹ V/m² that passed our other checks, our DFT code's and VASP's sizes differed by over a quarter at 3 of 36 sites of Pd and 12 of 55 of Pt.", "At Ba, Pd1, Pd2 and Te, a coarser mesh of k-points may change the gradient by up to a quarter, or by 0.04 × 10²¹ V/m² where it is small."]}, "run_times": {"this_property": ["Our DFT code, r²SCAN+rVV10 single point with electric field gradients, 2 runs (10 atoms, 800 eV cutoff): 1.9 min (864 k-points) and 3.9 min (1,792 k-points) on 16 vCPUs (Intel Xeon).", "Our DFT code, r²SCAN+rVV10 single point (10 atoms, 360 k-points): 30 s on 16 vCPUs (Intel Xeon).", "Together these used 1.7 vCPU-hours."]}}